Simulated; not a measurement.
{"material": "amorphous SiO₂/largely crystalline HfO₂ with an oxide layer of Ta", "family": "dipole layers between amorphous silica and largely crystalline hafnia", "design": {"dopant": "Ta", "codopant": null, "share": 50}, "added_cations_1e14_per_cm2": {"Ta": 7.26}, "method": "Learned potentials made this structure. NEP89 quenched the two films, and PET-MAD relaxed them, and then, with every mass set to 25 u, melted the middle of the stack at 5000 K, held it at 3200 K for 4.5 ps, cooled it to 1400 K in 9 ps and then to 100 K, and relaxed it. r²SCAN at 500 eV (PAW, Γ point, dipole correction) then relaxed it for up to 12 steps, towards 0.12 eV/Å. Atoms tagged 0 stayed where the potentials put them, and those tagged 2 moved as one body. The undoped stacks' and crystalline oxides' values were calculated beforehand in the DFT code, with the same PAW files. A threshold shift is the vacuum step of a blank, which is the same stack with a layer of HfO₂, less this stack's.", "check_against_measurements": "This method missed its check: for six elements, differences between mean shifts were 0.32 V off, where 0.25 was allowed and predicting no change gives 0.44. That supports a large change's direction, and not its size. The other quantities are unchecked.", "limits": "There is no silicon channel, gate metal or fixed charge, and the layer was put at the interface by hand. The potentials have no explicit long-range electrostatics. PET-MAD's energies favour large dipoles more than r²SCAN's do, so it probably exaggerates differences between layers. The slab's free faces can set its gap. The melt's height is fixed by an assumed volume for each oxide, which the added thickness mostly repeats.", "note": "This is one small glass. Its step scatters from glass to glass by 0.6 to 1.2 V, depending on the layer, so only the mean of many is a prediction. A state's shares are as the DFT code divides it among the atoms, and another division would give other shares.", "zero_of_the_shifts": "The blank only adds HfO₂ to HfO₂, which should shift nothing, yet its vacuum step lies 0.26 ± 0.05 V from that of the stack with no layer, for an unknown cause. So the zero of these shifts is unsure by about that much, and those from the blank were mostly more negative than the measured ones. This layer's mean shift is negative from the blank and positive from the stack with no layer, so the calculation doesn't show which way it moves a threshold.", "threshold_shift_of_all_cells_V": {"mean": -0.119, "standard_error": 0.067, "cells": 127, "mean_from_the_stack_with_no_layer": 0.142}, "r2SCAN": {"vacuum_step_hafnia_less_silica_eV": -1.468, "slab_gap_eV": 3.466, "highest_filled_state_shares": {"Si": 0.0, "O": 0.95, "Hf": 0.05, "Ta": 0.0}, "lowest_empty_state_shares": {"Si": 0.0, "O": 0.36, "Hf": 0.03, "Ta": 0.61}, "threshold_shift_V": 0.096, "largest_force_left_eV_per_angstrom": 0.11, "dopants": {"Ta": {"effective_coordination_number": 5.11, "oxygen_bond_angstrom": 1.944, "share_of_its_oxygens_on_Si": 0.27, "share_of_its_oxygens_on_Hf": 0.47}}, "Si_O_Si_bridges": 43, "oxygens_on_one_Si": 10, "O_O_bonds": 0}, "structure_from_the_learned_potentials": {"cell_angstrom": [10.5, 10.5, 30.0], "elements": "Si Si Si O Si O Si O O O O Si Si Si Si O O Si O Si Si O O Si O Si O O Si O O Si O Si O Si Si O Si Si Si O O O O O O O O Si O O O O Si O O O O O O O O O O O O O O O O O O Hf Hf O O O O O O O O O Hf O O O O O O O O Hf O O O Hf O Hf O O Hf O Hf Hf Hf O O O Hf O O Hf Hf O O Hf O O Hf Hf O O O Hf Hf O O Hf Hf O Hf O O O O Hf Hf O O Hf O O O O O Ta O Ta O O O O O O O O O O O Ta Ta Ta Ta O Ta O O Ta O O", "tags": "1011110001110111010111011010011010000100011100000101010010010000010101112111121121112221222121112212112211222222221122221121211112112121121212211111111111111111111111111111", "positions_angstrom": [[2.959, 7.192, 11.538], [4.583, 10.281, 6.351], [5.644, 6.014, 11.327], [0.569, 3.086, 11.263], [7.28, 0.187, 14.258], [8.495, 3.879, 10.239], [7.96, 3.932, 8.737], [3.571, 0.845, 5.593], [2.392, 4.998, 7.855], [8.671, 2.44, 12.256], [5.842, 6.781, 9.912], [6.181, 5.567, 15.752], [2.43, 1.911, 6.11], [1.748, 2.229, 12.069], [4.832, 2.895, 10.793], [2.817, 0.443, 9.819], [4.439, 0.126, 7.954], [9.519, 3.591, 11.474], [9.932, 1.533, 7.61], [8.695, 6.444, 11.992], [7.651, 1.398, 11.503], [4.44, 6.76, 12.131], [4.771, 2.489, 9.132], [1.878, 9.975, 10.737], [5.243, 4.441, 11.057], [3.667, 1.329, 8.756], [3.011, 6.469, 10.056], [2.744, 3.464, 5.682], [8.448, 7.494, 6.908], [9.354, 7.287, 13.202], [1.437, 2.586, 13.669], [3.612, 7.319, 6.638], [1.759, 6.799, 12.555], [7.721, 10.218, 6.17], [0.664, 5.128, 5.99], [2.115, 6.365, 8.687], [6.062, 6.389, 8.377], [8.278, 9.699, 15.014], [2.249, 4.91, 6.23], [8.604, 1.15, 8.463], [9.87, 1.815, 6.006], [3.322, 2.611, 11.526], [1.435, 0.625, 11.841], [9.079, 7.31, 10.673], [9.361, 3.34, 5.668], [0.924, 1.578, 5.541], [7.606, 2.42, 8.278], [9.434, 7.773, 8.186], [8.337, 8.736, 5.868], [10.208, 7.761, 9.597], [4.711, 6.505, 7.517], [6.123, 1.991, 11.278], [7.852, 10.403, 7.782], [7.451, 0.234, 12.64], [9.651, 4.77, 6.412], [9.295, 4.494, 7.985], [0.656, 6.474, 9.354], [6.132, 10.405, 5.824], [3.072, 6.178, 5.582], [6.782, 4.364, 14.804], [4.128, 8.732, 6.052], [7.008, 7.414, 7.602], [8.808, 6.131, 6.078], [6.715, 4.896, 8.366], [2.352, 7.602, 7.648], [2.86, 3.612, 15.899], [8.712, 0.802, 5.426], [0.588, 9.127, 10.038], [2.51, 1.845, 7.737], [8.464, 0.915, 10.122], [7.088, 6.174, 12.083], [9.509, 5.037, 12.173], [8.749, 1.625, 24.5], [3.202, 6.943, 20.312], [8.829, 10.144, 20.429], [5.736, 10.298, 14.721], [3.972, 8.642, 16.422], [8.718, 3.376, 22.546], [0.01, 10.403, 19.275], [4.578, 5.741, 15.613], [1.064, 8.611, 24.574], [2.122, 8.728, 20.178], [1.062, 4.819, 16.954], [4.704, 7.174, 19.033], [4.873, 5.114, 23.03], [8.752, 8.618, 24.51], [8.716, 10.365, 22.554], [7.125, 6.954, 18.81], [5.993, 3.367, 22.734], [3.503, 1.618, 24.512], [8.722, 6.876, 22.544], [4.642, 1.542, 20.807], [0.748, 6.87, 22.744], [3.454, 3.424, 20.418], [7.295, 2.256, 17.716], [9.899, 5.121, 20.927], [3.504, 8.609, 24.5], [7.462, 6.867, 24.126], [5.097, 3.316, 19.142], [10.129, 5.122, 23.031], [2.267, 3.134, 18.675], [4.811, 10.346, 18.859], [7.457, 3.371, 24.126], [3.47, 6.847, 22.552], [8.515, 6.786, 20.365], [0.444, 8.372, 18.843], [10.129, 8.617, 23.043], [3.463, 10.37, 22.555], [3.464, 3.358, 22.546], [3.502, 5.105, 24.506], [10.129, 1.619, 23.038], [1.062, 1.62, 24.568], [1.059, 5.12, 24.564], [7.46, 10.369, 24.134], [6.105, 8.694, 19.331], [9.76, 1.607, 20.914], [0.741, 3.369, 22.748], [2.214, 10.365, 24.144], [6.313, 8.615, 24.558], [0.742, 10.367, 22.76], [8.666, 3.441, 20.505], [5.77, 5.375, 19.014], [6.308, 5.118, 24.555], [9.424, 3.434, 15.77], [8.749, 5.126, 24.497], [0.737, 5.065, 19.013], [3.316, 10.41, 20.386], [9.917, 6.55, 18.887], [2.47, 0.668, 18.506], [2.212, 6.861, 24.137], [8.323, 8.264, 16.395], [7.449, 8.524, 20.81], [4.872, 1.619, 23.036], [9.96, 8.429, 20.833], [6.31, 1.624, 24.559], [2.126, 5.083, 20.489], [7.137, 2.213, 20.456], [4.88, 8.613, 23.033], [0.755, 1.705, 19.37], [5.988, 10.368, 22.75], [6.478, 9.267, 17.199], [2.213, 3.365, 24.135], [5.994, 6.864, 22.735], [4.616, 8.752, 20.923], [3.862, 5.129, 18.08], [2.844, 8.818, 11.335], [1.202, 8.94, 14.154], [5.033, 10.172, 16.458], [0.997, 1.945, 16.595], [0.504, 7.071, 14.121], [6.994, 6.931, 15.718], [1.935, 6.785, 18.513], [9.978, 7.369, 15.714], [7.217, 0.038, 19.348], [2.169, 7.085, 15.597], [2.088, 1.671, 20.83], [1.047, 9.244, 17.113], [4.829, 1.571, 17.081], [10.047, 3.342, 18.976], [4.622, 5.194, 20.847], [9.0, 8.792, 18.206], [2.832, 1.924, 17.1], [0.843, 3.51, 15.298], [2.177, 9.086, 15.74], [7.61, 3.144, 16.06], [3.036, 0.383, 15.775], [2.917, 5.551, 16.605], [7.378, 4.988, 20.292], [7.403, 1.691, 14.917], [6.007, 1.592, 19.108], [6.592, 4.725, 17.156], [0.725, 5.146, 14.414]]}, "structure_after_r2SCAN": {"cell_angstrom": [10.5, 10.5, 30.0], "elements": "Si Si Si O Si O Si O O O O Si Si Si Si O O Si O Si Si O O Si O Si O O Si O O Si O Si O Si Si O Si Si Si O O O O O O O O Si O O O O Si O O O O O O O O O O O O O O O O O O Hf Hf O O O O O O O O O Hf O O O O O O O O Hf O O O Hf O Hf O O Hf O Hf Hf Hf O O O Hf O O Hf Hf O O Hf O O Hf Hf O O O Hf Hf O O Hf Hf O Hf O O O O Hf Hf O O Hf O O O O O Ta O Ta O O O O O O O O O O O Ta Ta Ta Ta O Ta O O Ta O O", "tags": "1011110001110111010111011010011010000100011100000101010010010000010101112111121121112221222121112212112211222222221122221121211112112121121212211111111111111111111111111111", "positions_angstrom": [[3.081, 7.183, 11.43], [4.583, 10.281, 6.351], [5.743, 5.976, 11.328], [0.648, 3.048, 11.181], [7.697, -0.03, 14.12], [8.514, 3.863, 10.232], [7.96, 3.932, 8.737], [3.571, 0.845, 5.593], [2.392, 4.998, 7.855], [8.779, 2.408, 12.214], [5.906, 6.763, 9.922], [6.672, 5.475, 15.301], [2.43, 1.911, 6.11], [1.845, 2.177, 11.946], [4.936, 2.85, 10.778], [2.815, 0.431, 9.786], [4.439, 0.126, 7.954], [9.598, 3.563, 11.415], [9.932, 1.533, 7.61], [8.791, 6.412, 11.992], [7.772, 1.349, 11.469], [4.519, 6.734, 12.09], [4.771, 2.489, 9.132], [1.918, 9.933, 10.698], [5.359, 4.394, 11.071], [3.667, 1.329, 8.756], [3.109, 6.462, 9.967], [2.744, 3.464, 5.682], [8.448, 7.494, 6.908], [9.52, 7.225, 13.187], [1.643, 2.516, 13.543], [3.612, 7.319, 6.638], [1.839, 6.741, 12.343], [7.721, 10.218, 6.17], [0.664, 5.128, 5.99], [2.115, 6.365, 8.687], [6.062, 6.389, 8.377], [8.707, 9.497, 14.877], [2.249, 4.91, 6.23], [8.604, 1.15, 8.463], [9.87, 1.815, 6.006], [3.422, 2.552, 11.469], [1.479, 0.58, 11.797], [9.108, 7.304, 10.678], [9.361, 3.34, 5.668], [0.924, 1.578, 5.541], [7.606, 2.42, 8.278], [9.434, 7.773, 8.186], [8.337, 8.736, 5.868], [10.222, 7.749, 9.59], [4.711, 6.505, 7.517], [6.226, 1.919, 11.257], [7.852, 10.403, 7.782], [7.732, 0.086, 12.502], [9.651, 4.77, 6.412], [9.295, 4.494, 7.985], [0.674, 6.46, 9.374], [6.132, 10.405, 5.824], [3.072, 6.178, 5.582], [7.247, 4.229, 14.401], [4.128, 8.732, 6.052], [7.008, 7.414, 7.602], [8.808, 6.131, 6.078], [6.715, 4.896, 8.366], [2.352, 7.602, 7.648], [3.355, 3.583, 15.492], [8.712, 0.802, 5.426], [0.627, 9.093, 10.023], [2.51, 1.845, 7.737], [8.571, 0.905, 10.087], [7.176, 6.159, 12.102], [9.608, 5.005, 12.117], [9.403, 1.607, 24.11], [3.85, 6.925, 19.97], [9.486, 10.092, 19.999], [6.152, 10.11, 14.561], [4.341, 8.586, 16.275], [9.372, 3.358, 22.155], [0.724, 10.371, 18.948], [5.077, 5.682, 15.082], [1.718, 8.593, 24.183], [2.764, 8.714, 19.833], [1.645, 4.825, 16.652], [5.358, 7.143, 18.703], [5.527, 5.095, 22.64], [9.406, 8.6, 24.119], [9.37, 10.347, 22.163], [7.779, 6.964, 18.296], [6.647, 3.349, 22.343], [4.157, 1.6, 24.122], [9.375, 6.858, 22.154], [5.26, 1.521, 20.436], [1.402, 6.852, 22.354], [4.066, 3.409, 20.048], [7.858, 2.283, 17.464], [10.544, 5.111, 20.533], [4.158, 8.591, 24.11], [8.116, 6.849, 23.736], [5.684, 3.331, 18.772], [10.783, 5.104, 22.641], [2.927, 3.157, 18.302], [5.404, 10.321, 18.504], [8.111, 3.353, 23.736], [4.123, 6.829, 22.162], [9.162, 6.788, 19.952], [1.102, 8.352, 18.519], [10.783, 8.598, 22.653], [4.117, 10.352, 22.165], [4.118, 3.34, 22.156], [4.156, 5.086, 24.116], [10.783, 1.601, 22.648], [1.716, 1.602, 24.178], [1.713, 5.101, 24.174], [8.114, 10.351, 23.744], [6.719, 8.678, 19.022], [10.368, 1.592, 20.486], [1.395, 3.351, 22.357], [2.867, 10.347, 23.753], [6.967, 8.596, 24.167], [1.396, 10.348, 22.37], [9.299, 3.43, 20.118], [6.384, 5.362, 18.606], [6.962, 5.1, 24.165], [9.832, 3.378, 15.538], [9.403, 5.108, 24.106], [1.369, 5.067, 18.699], [3.896, 10.411, 20.008], [10.551, 6.545, 18.489], [3.12, 0.671, 18.125], [2.866, 6.843, 23.746], [8.731, 8.096, 16.332], [8.082, 8.465, 20.458], [5.526, 1.6, 22.646], [10.628, 8.389, 20.483], [6.964, 1.606, 24.169], [2.778, 5.066, 20.155], [7.725, 2.255, 20.15], [5.534, 8.595, 22.643], [1.373, 1.702, 18.917], [6.642, 10.35, 22.359], [6.965, 9.173, 16.942], [2.867, 3.347, 23.744], [6.648, 6.845, 22.345], [5.24, 8.745, 20.554], [4.481, 5.171, 17.605], [2.95, 8.809, 11.257], [1.452, 8.89, 13.935], [5.452, 10.073, 16.299], [1.5, 1.973, 16.455], [0.739, 7.035, 13.969], [7.492, 6.827, 15.358], [2.56, 6.784, 18.215], [10.42, 7.262, 15.674], [7.782, 0.042, 19.074], [2.63, 7.07, 15.218], [2.702, 1.674, 20.418], [1.526, 9.251, 16.756], [5.377, 1.554, 16.727], [10.672, 3.359, 18.599], [5.27, 5.185, 20.453], [9.545, 8.832, 18.109], [3.427, 1.962, 16.705], [1.211, 3.506, 15.125], [2.625, 9.077, 15.378], [8.026, 3.038, 15.728], [3.522, 0.358, 15.442], [3.483, 5.536, 16.161], [8.034, 5.0, 19.824], [7.856, 1.486, 14.743], [6.612, 1.604, 18.828], [7.034, 4.652, 16.732], [1.029, 5.113, 14.212]]}, "run_times": ["melt and quench of 2 cells with the learned potential PET-MAD, 64 runs (172 atoms): 2,169 to 5,211 s each on 4 vCPUs (AMD EPYC, Intel Xeon).", "r²SCAN relaxation, 128 runs (172 atoms): 123 to 933 s each on 16 vCPUs (AMD EPYC, Intel Xeon).", "HSE06 single point, 4 runs (172 atoms): 501 to 856 s each on 16 vCPUs (AMD EPYC, Intel Xeon)."]}